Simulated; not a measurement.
{"formula": "LiHgAsCl6", "space_group": "C2", "property": "band gap", "method": {"name": "HSE06, without phonons or spin–orbit coupling, but for the values that name the coupling", "program": "dft", "known_error": "In our tests on 150 semiconductors to which it gave 1 to 4 eV, HSE06 missed the measured gap by 0.3 eV on average, and was up to about 1 eV too narrow in ionic ones."}, "notes": ["HSE06's band edges were sought on its k-mesh, at points where the ground state's bands lie at or near their edges, and where its own levels pointed to a narrower gap. So a place that symmetry doesn't fix is usually taken from those bands, and is only rough.", "The change that spin–orbit coupling makes to the gap is from HSE06 made self-consistent with it.", "Coordinates of k are in the reciprocal axes of the conventional cell."], "structure": {"cell": {"a": 6.266, "b": 11.736, "c": 6.042, "beta": 97.41}, "sites": [["Li", "2a", 0, 0, 0], ["Hg", "2b", 0, 0.3061, 0.5], ["As", "2a", 0, 0.6279, 0], ["Cl", "4c", 0.175, 0.8231, 0.2609], ["Cl", "4c", 0.1917, 0.4986, 0.2239], ["Cl", "4c", 0.2075, 0.1343, 0.2416]], "relaxed_in": "r²SCAN+rVV10", "starting_structure": "a calculated one from the Alexandria database"}, "values": {"band_gap_eV": 3.35, "gap_type": "indirect", "valence_top_at": "near k = (0.25, 0.03, 0.31)", "conduction_bottom_at": "near k = (0.3, 0.99, −0.31)", "least_direct_gap_eV": 3.45, "least_direct_gap_at": "near k = (0.26, 1, −0.27)", "band_gap_with_spin_orbit_eV": 3.31, "least_direct_gap_with_spin_orbit_eV": 3.42}, "ground_state": {"method": "r²SCAN+rVV10", "program": "dft", "energy_above_hull_meV_per_atom": 57, "band_gap_eV": 2.62, "band_gap_with_spin_orbit_eV": 2.58, "magnetic_order": "none"}, "notes_on_the_results": {"notes": ["The remaining notes are on the crystal's structure and ground state.", "The crystal's relaxation began in space group P1 with 9 atoms in the primitive cell, and ended within 0.03 Å of the higher symmetry of space group C2."]}, "run_times": {"this_property": ["HSE06 single point with band energies, 2 runs (9 atoms): 30 s (3×3×3 k-mesh, bands at 3 k-points) and 34 s (48 k-points, bands at 11 k-points) on 16 vCPUs (Intel Xeon).", "HSE06+SOC single point with band energies (9 atoms, 3×3×3 k-mesh, bands at 3 k-points): 2.1 min on 16 vCPUs (Intel Xeon).", "Together these used 50 vCPU-minutes."]}}